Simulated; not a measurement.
{"formula": "TiNi9Ge2", "space_group": "P4/mmm", "property": "relaxed structure and formation energy", "method": {"name": "r²SCAN", "program": "dft", "known_error": "On alloys and other crystals with few anions or none in our tests, it missed measured formation enthalpies by 0.05 eV per atom and volumes by 1.5% on average. Its competing phases and elements may have used any of our builds. Put on one zero, their energies agreed within 0.13 meV per atom in nine of ten, but about one magnetic run in fifty ended in another state."}, "notes": ["A learned potential took the relaxation's first steps, and DFT finished it. No distortion of lower symmetry was looked for, except any that an order of spins or orbitals brings, so the crystal may be unstable against one.", "The hull is built from a list of measured and predicted phases of these elements, in the same method. Most of those were relaxed by a learned potential and then loosely by DFT, which in a few left the potential's cell as it was.", "In our tests the cohesive energies of 22 transition metals missed by 0.4 eV per atom on average, and a compound carries its elements' errors in proportion.", "The states at the Fermi level are averaged over about 0.1 eV.", "A label such as Ni1 counts that element's sites, in the structure's order.", "The formation energy is relative to ω-Ti (lower in r²SCAN than its usual form), ferromagnetic fcc Ni and diamond Ge.", "Our list of phases has no other structure of this formula, so none was compared."], "structure": {"cell": {"a": 3.551, "c": 10.598}, "sites": [["Ti", "1a", 0, 0, 0], ["Ni", "1c", 0.5, 0.5, 0], ["Ni", "2e", 0, 0.5, 0.5], ["Ni", "2h", 0.5, 0.5, 0.3355], ["Ni", "4i", 0, 0.5, 0.1686], ["Ge", "2g", 0, 0, 0.3341]], "relaxed_in": "r²SCAN", "before_relaxation": {"source": "a calculated one from the Alexandria database", "space_group": "P4/mmm", "cell": {"a": 3.593, "c": 10.722}, "sites": [["Ti", "1a", 0, 0, 0], ["Ni", "1c", 0.5, 0.5, 0], ["Ni", "2e", 0, 0.5, 0.5], ["Ni", "2h", 0.5, 0.5, 0.3351], ["Ni", "4i", 0, 0.5, 0.168], ["Ge", "2g", 0, 0, 0.3341]]}}, "values": {"formation_energy_eV_per_atom": -0.316, "energy_above_hull_meV_per_atom": 2, "cohesive_energy_eV_per_atom": 4.84, "band_gap_eV": 0.0, "states_at_fermi_level_per_eV_per_atom": 0.44, "unenhanced_sommerfeld_coefficient_mJ_per_K2_per_mol_of_atoms": 1.03, "density_g_per_cm3": 8.96, "volume_Å3_per_atom": 11.14, "magnetic_order": "none", "dimensions_of_bonding": 3, "is_polar": false, "nearest_neighbours_Å": {"Ni–Ni": 2.49, "Ni–Ge": 2.5, "Ti–Ni": 2.51}, "neighbours": {"Ti": "12 Ni (4 at 2.51 and 8 at 2.52 Å) [cuboctahedron]", "Ni1": "4 Ti at 2.51 Å and 8 Ni at 2.52 Å [cuboctahedron]", "Ni2": "8 Ni (4 at 2.49 and 4 at 2.51 Å) and 4 Ge at 2.50 Å [cuboctahedron]", "Ni3": "8 Ni (4 at 2.49 and 4 at 2.51 Å) and 4 Ge at 2.51 Å [cuboctahedron]", "Ni4": "2 Ge at 2.50 Å, 8 Ni (6 at 2.51 and 2 at 2.52 Å) and 2 Ti at 2.52 Å [cuboctahedron]", "Ge": "12 Ni (8 at 2.50 and 4 at 2.51 Å) [cuboctahedron]"}, "shortest_distances_of_other_pairs_Å": {"Ge–Ge": 3.52, "Ti–Ge": 3.54, "Ti–Ti": 3.55}, "lowest_mixture_of_other_formulas": [{"formula": "Ni3Ge", "space_group": "Pm-3m", "share_of_atoms": 0.667, "formation_energy_eV_per_atom": -0.244, "structure_is_from": "the Materials Project"}, {"formula": "TiNi3", "space_group": "P6_3/mmc", "share_of_atoms": 0.333, "formation_energy_eV_per_atom": -0.465, "structure_is_from": "the Materials Project"}], "energy_above_that_mixture_meV_per_atom": 2}, "notes_on_the_results": {"notes": ["The relaxed crystal is itself among the listed phases, one from Alexandria.", "No lower state came from starting with parallel or opposed spins."]}, "run_times": {"relaxation_and_ground_state": ["The learned potential PET-OMat, first guess at the structure, which DFT may not use (12 atoms): 10 s on 4 vCPUs (AMD EPYC).", "r²SCAN single point, 9 runs (12 atoms): from 10 s (256 k-points, light settings) to 47 s (256 k-points, spin-polarised, light settings) on 4 vCPUs (AMD EPYC), summing to 3.6 min.", "r²SCAN single point, 2 runs (24 atoms, 128 k-points, spin-polarised, light settings): 21 to 37 s each on 16 vCPUs (AMD EPYC).", "r²SCAN relaxation (12 atoms, 288 k-points, 5 steps): 10 s on 16 vCPUs (AMD EPYC).", "r²SCAN single point with band energies (12 atoms, 324 k-points, bands at 164 k-points): 11 s on 16 vCPUs (AMD EPYC).", "Together these used 36 vCPU-minutes."]}}